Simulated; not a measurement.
{"formula": "BaMnF6", "space_group": "Fm-3m", "property": "magnetic ground state among collinear orders", "method": {"name": "r²SCAN+U (U = 1.7 eV on Mn)", "program": "dft", "known_error": "On oxides and halides with a U in our tests, it told rightly whether a magnet has a net moment or is an antiferromagnet in 158 of 184, missed measured ordered moments by 0.3 μB on average, and gave an order to 10 of 11 that really have none. Its competing phases and elements may have used any of our builds. Put on one zero, their energies agreed within 0.13 meV per atom in nine of ten, but about one magnetic run in fifty ended in another state."}, "notes": ["The moments are spins alone, and a site's is that within a sphere whose radius is about 0.4 of its atom's shortest bond.", "In our tests on five chlorides and bromides, the gap in r²SCAN with a U was up to 1.5 eV too narrow. We have tested no fluoride, whose gap may be several eV too narrow."], "caution": "Some of these results are doubtful; see the notes after them.", "structure": {"cell": {"a": 8.78}, "sites": [["Ba", "4a", 0, 0, 0], ["Mn", "4b", 0.5, 0.5, 0.5], ["F", "24e", 0.2939, 0, 0]], "relaxed_in": "r²SCAN+U (U = 1.7 eV on Mn)", "starting_structure": "a calculated one from the Alexandria database"}, "values": {"magnetic_order": "antiferromagnetic", "kind_of_order_is_decided_in_this_method": false, "net_moment_μB_per_formula_unit": 0.0, "site_moments_μB": {"Mn": [2.5, -2.5]}, "list_of_orders": [{"order": "the ground state's order (spins opposed in half of the Mn–Mn pairs at 6.21 Å)", "energy_meV_per_magnetic_atom": -0.4}, {"order": "spins opposed in 2/3 of the Mn–Mn pairs at 6.21 Å", "energy_meV_per_magnetic_atom": -0.3}, {"order": "parallel spins", "energy_meV_per_magnetic_atom": 0}, {"order": "no moments", "energy_meV_per_magnetic_atom": 3939}]}, "ground_state": {"method": "r²SCAN+U", "program": "dft", "energy_above_hull_meV_per_atom": 90}, "notes_on_the_results": {"notes": ["By their coarse meshes of k-points, the list's energies can be several meV off.", "The lowest orders that were compared lie within 1 meV per magnetic atom of each other, so in this method the crystal would order only below about 10 K, if at all, unless other pairs of spins couple more strongly.", "The crystal lies 90 meV per atom above another structure of this formula, one built by analogy with a form of BaCrF₆, in space group R-3m.", "The magnetic order is undecided, since the lowest states are too close to rank with confidence. One of them has a net moment of 3.0 μB per formula unit, and the values are for another. Spins are opposed in half of the Mn–Mn pairs at 6.21 Å and in all at 8.78 Å. The spins form alternating (111) layers, 5.1 Å apart. With its spins parallel, the net moment is 3.00 μB per formula unit, which counts the spin outside the spheres too.", "This is the lowest state found from four collinear starts. The list's distances and energies, per Mn, are from rougher runs with fewer k-points, on the structure relaxed from parallel spins. With the full k-points, and relaxed only where that promised a gain, this state lies 0.4 meV per Mn below parallel spins. Relaxing this order promised next to no gain, so its structure is the one to which the parallel start relaxed. The gap depends on the order: in r²SCAN+U and on the same k-points, another state, with a net moment of 3.0 μB per formula unit, has a gap that is 0.19 eV narrower. In the list, the state at +3939 is a metal."]}}